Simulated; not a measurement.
{"formula": "Pd3Cu5Au3", "space_group": "Cm", "property": "plasma frequency and Fermi velocity", "method": {"name": "r²SCAN", "program": "The DFT code and BoltzTraP2 26.3.1", "known_error": "In our tests on 28 metals, its plasma frequencies missed the measured ones by 13% in the median and were mostly too high, most of all in the magnets Fe and FeSn, at 1.7 and 2.6 times the measured."}, "notes": ["BoltzTraP2 interpolated the bands from 2799 irreducible k-points. The sums over the Fermi surface are at 300 K, without spin–orbit coupling. The plasma frequency is Drude's, unscreened. All electrons are taken to have one mean free path λ, which isn't calculated. Correlations that make electrons heavier are left out."], "values": {"plasma_frequency_eV": 5.54, "rms_fermi_velocity_1e5_m_per_s": 7.78, "resistivity_times_mean_free_path_1e-16_ohm_m2": 13.3, "lowest_plasma_frequency_eV": 5.03, "highest_plasma_frequency_eV": 6.22, "resistivity_times_mean_free_path_along_best_axis_1e-16_ohm_m2": 11.0, "resistivity_times_mean_free_path_along_worst_axis_1e-16_ohm_m2": 14.9}, "structure": {"cell": {"a": 13.879, "b": 3.81, "c": 6.127, "beta": 105.93}, "sites": [["Pd", "2a", 0, 0, 0], ["Pd", "2a", 0.2669, 0, 0.3464], ["Pd", "2a", 0.5515, 0, 0.7338], ["Cu", "2a", 0.1796, 0, 0.8983], ["Cu", "2a", 0.3605, 0, 0.807], ["Cu", "2a", 0.4516, 0, 0.2592], ["Cu", "2a", 0.6333, 0, 0.1728], ["Cu", "2a", 0.726, 0, 0.622], ["Au", "2a", 0.0915, 0, 0.4488], ["Au", "2a", 0.8106, 0, 0.0588], ["Au", "2a", 0.9052, 0, 0.5422]], "relaxed_in": "r²SCAN", "starting_structure": "a calculated one from the Alexandria database"}, "ground_state": {"method": "r²SCAN", "program": "dft", "energy_above_hull_meV_per_atom": 38, "magnetic_order": "none"}, "notes_on_the_results": {"notes": ["The plasma frequency is 6.22 eV at 15° from a, 5.29 at 15° from the normal to the ab plane and 5.03 along b, with a root mean square of 5.54. On their own k-mesh, these sums have 0.27 states per eV and atom at the Fermi level.", "The resistivity times λ is 11.0 × 10⁻¹⁶ Ω m² at 19° from a, 14.7 at 19° from the normal to the ab plane and 14.9 along b, with a harmonic mean of 13.3."]}, "run_times": {"this_property": ["r²SCAN single point with band energies, 11 runs (11 atoms, 336 k-points): from 25 s (bands at 146 k-points) to 64 s (bands at 700 k-points) on 16 vCPUs (AMD EPYC), summing to 7.8 min.", "BoltzTraP2, band interpolation and Boltzmann transport, 4 runs (11 atoms, 7 bands): from 10 s (146 irreducible k-points) to 41 s (2,799 irreducible k-points) on 4 vCPUs (Intel Xeon), summing to 83 s.", "Together these used 2.2 vCPU-hours."]}}